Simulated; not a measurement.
{"subject": "Diffusion of one Na adatom on Co(0001)", "series": ["Adatoms on Co(0001), in which the adatom changes", "Na adatoms on metals' close-packed faces, in which the substrate's metal changes"], "substrate": "The cell has Co₆₄ and one adatom, in 10.06 × 10.06 Å at 60°, and is 22.0 Å high. It was cut from the hcp crystal (a = 2.516 Å in RPBE, and r²SCAN+rVV10's c/a of 1.626), with close-packed rows along x, and its lowest 32 atoms are held. In RPBE the slab's moments of over 0.3 μB are all parallel. The clean slab was relaxed in each semilocal method, also from one random shake, which found nothing lower by over 0.02 eV. No other reconstruction was tried, whatever the real face does.", "method": {"RPBE": "Plane-wave PAW in the DFT code, with a cutoff of 420 eV (the middle of a smooth one), 3 × 3 k-points centred on Γ, Gaussian smearing of 0.15 eV extrapolated to zero, and a dipole correction. Spin is collinear, with a free moment. Each site and saddle is converged to 0.03 eV/Å on DFT's own forces, and each saddle's DFT curvature along its path is negative or nearly zero, unless a doubt says otherwise. Forces had an SCF tolerance of 1e-6 eV an atom, which is looser than the default. Each energy had the default, and the program's search for lower electronic states. In a magnetic slab that search keeps the order of the slab's moments.", "r²SCAN+rVV10": "Converged in the same way at its own lattice constant (-2.1%), with a cutoff of 510 eV. Its points began at RPBE's, and it had no search of its own for other sites or paths.", "search": "The learned potential PET-OMat-S v1.0.0, corrected to this case's 12 RPBE points, proposed the structures. From 6 unlike places it found 2 sites and traced 2 paths between sites, and 6 exchanges with one surface atom, of which DFT followed the lowest if it came within about 0.6 eV of the hops. Every energy here is DFT's, but which sites a saddle joins, and the stability of each point in other directions, rest on that corrected potential. An exchange that DFT didn't follow can still end far below the adatom's lowest site.", "left_out": "The energies have no zero-point or thermal part, and no spin–orbit coupling. The cell is neutral, and the surface has no defects but those named."}, "known_errors": ["Against 87 measured barriers on flat faces, mostly of metals, r²SCAN+rVV10's median error is 26% (0.08 eV), more often too high than too low, which misses our mark of 20%. Between cases that share an adatom or a substrate and differ by over 0.1 eV, it has the right order in 169 of 186 pairs, with a mean error of 47% of the mean difference. The measurements have errors too, and those of different laboratories sometimes differ severalfold. On the 67 that all three have, the median errors are 25% in r²SCAN+rVV10, 26% in PBEsol and 19% in RPBE.", "Against 26 measured adsorption energies of metal atoms, nearly all on metals, r²SCAN+rVV10's median error is 26% (0.53 eV; always guessing the measured median gives 15%), and it binds too strongly in 21. That misses our mark of 10%.", "A harder search from other starts, begun on another potential, was made for 24 random cases of this sort. It changed none of 31 barriers by over 0.03 eV, and 2 more had a value in only one of the searches. Rearranged structures are only met by chance, and it met one over 0.1 eV below the usual search's lowest in 1 of those cases. In one its lowest site was 1.6 eV (20%) higher.", "In 15 random cases on flat metals, two more layers with a finer k-mesh and more vacuum changed barriers by a mean of 0.01 eV (2% of their mean size) and at most 0.03 eV, and adsorption energies by a mean of 0.04 eV (1% or less of their mean size) and at most 0.14 eV. In 1 case the larger cell gave no barrier. In one more the two cells' lowest sites were unlike structures, 2.8 eV apart.", "In 11 random cases on flat metals, a wider cell changed barriers by a mean of 0.01 eV (3% of their mean size) and at most 0.07 eV, and adsorption energies by a mean of 0.04 eV (1% of their mean size) and at most 0.11 eV. In one more the two cells' lowest sites were unlike structures, 1.1 eV apart."], "meanings": "An adsorption energy is from the clean slab and the free atom, and is negative where the atom binds. A barrier for hopping is the highest saddle on the lowest route that was found from the adatom's lowest site to a copy of it, less that site's energy. A structure counts as rearranged, and not as a site, if an atom of the slab has left its place, or if the adatom lies over 2 Å below where it would touch the slab from above (by covalent radii).", "doubts": ["Some of these results are doubtful; see the notes after them."], "energies_eV": {"barrier for hopping, in the easiest direction": {"RPBE": 0.005, "r²SCAN+rVV10": 0.007}, "adsorption energy": {"RPBE": -1.906, "r²SCAN+rVV10": -2.426}}, "rates_per_second": {"about": "At 25, 100, 250 and 400 °C, for crossing one copy of that saddle from the site that its barrier counts from, by transition-state theory with no tunnelling or recrossing. The prefactors haven't been checked against measurements, and an error of 0.1 eV in a barrier changes a rate 49-fold at 25 °C and 5.6-fold at 400 °C.", "hopping, in the easiest direction": {"prefactor": "6.2e12, 7.8e12, 1.1e13, 1.4e13 (assumed to be kT/h, so these rates may be tenfold off or more)", "RPBE": "5.1e12, 6.7e12, 9.8e12, 1.3e13", "r²SCAN+rVV10": "4.7e12, 6.3e12, 9.3e12, 1.2e13"}}, "routes_in_RPBE": {"barrier for hopping, in the easiest direction": "Routes of this height span the whole plane. On the corrected potential one of them has 2 moves, of 1.4 and 1.3 Å, and advances by (1.3, -2.2) Å."}, "sites_and_saddles_in_RPBE": {"lowest site": {"place": "an fcc hollow (above no atom of the second layer)", "nearest_neighbours_A": "1 Co at 2.90, 1 Co at 2.98, 1 Co at 3.02", "height_over_the_clean_slab's_outermost_atom_A": 2.57, "most_displaced_atom_of_the_slab": "Co, by 0.02 Å", "adatom's_Bader_charge_e": 0.78, "adatom's_Hirshfeld_moment_muB_along_the_top_layer's": -0.06, "change_in_the_work_function_eV": -1.56, "atoms_around_the_adatom_A": "Na 0.00 0.00 0.00; Co 1.11 0.70 -2.59; Co -0.15 -1.48 -2.58; Co -1.41 0.70 -2.58; Co 2.35 -1.47 -2.55; Co -0.15 2.87 -2.55; Co -2.66 -1.47 -2.56"}, "saddle of the hop": {"energy_over_the_lowest_site_eV": 0.005, "place": "a bridge", "nearest_neighbours_A": "2 Co at 2.89, 1 Co at 3.25, 1 Co at 3.46", "height_over_the_clean_slab's_outermost_atom_A": 2.57, "most_displaced_atom_of_the_slab": "Co, by 0.03 Å", "adatom's_Bader_charge_e": 0.78, "adatom's_Hirshfeld_moment_muB_along_the_top_layer's": -0.05, "change_in_the_work_function_eV": -1.56, "adatom's_rough_share_of_the_motion_along_the_path": 1.0, "atoms_around_the_adatom_A": "Na 0.00 0.00 0.00; Co 0.77 -1.01 -2.60; Co -0.49 1.18 -2.60; Co -1.74 -1.00 -2.56; Co 2.01 1.17 -2.55; Co -0.49 -3.17 -2.56; Co -3.00 1.17 -2.56"}}, "clean_surface": {"work_function_eV": {"RPBE": 4.75, "r²SCAN+rVV10": 5.11}, "top_layer's_d_band_centre_from_the_Fermi_level_eV": {"RPBE": {"Co": -1.36}}, "largest_Hirshfeld_moment_of_an_atom_muB": {"RPBE": 1.77, "r²SCAN+rVV10": 1.87}}, "free_atom": {"moment_muB": {"RPBE": 1.0, "r²SCAN+rVV10": 1.0}}, "notes_on_the_results": {"doubts": ["A barrier this small isn't resolved, and says only that the surface is flat to within about 0.01 eV."]}, "run_times": ["r²SCAN+rVV10 relaxation of a bulk metal in the DFT code (2 atoms): 14 s on 8 vCPUs (AMD EPYC).", "r²SCAN+rVV10 relaxation of a clean slab (64 atoms): 1,000 s on 16 vCPUs (AMD EPYC).", "RPBE relaxation of a bulk metal in the DFT code (2 atoms): 13 s on 8 vCPUs (AMD EPYC).", "RPBE relaxation of a clean slab, 2 runs (64 atoms): 28 to 134 s each on 16 vCPUs (AMD EPYC).", "search for sites and paths on the learned potential PET-OMat-S v1.0.0 (65 atoms): 134 s on 8 vCPUs (AMD EPYC).", "RPBE single points that steer the search in the DFT code, 2 runs (65 atoms): 120 to 121 s each on 16 vCPUs (AMD EPYC).", "search for sites and paths on the learned potential PET-OMat-S v1.0.0, corrected to the DFT points so far, 4 runs (65 atoms): 89 to 209 s each on 8 vCPUs (AMD EPYC, Intel Xeon).", "RPBE points that settle a minimum, and its search for lower states, in the DFT code, 2 runs (65 atoms): 165 to 186 s each on 16 vCPUs (AMD EPYC, Intel Xeon).", "RPBE points that settle a saddle, and its search for lower states, in the DFT code, 2 runs (65 atoms): 249 to 453 s each on 16 vCPUs (AMD EPYC, Intel Xeon).", "RPBE single point of a clean slab, with the search for lower states, in the DFT code (64 atoms): 142 s on 16 vCPUs (AMD EPYC).", "RPBE states of a free atom in the DFT code (1 atoms): 10 s on 8 vCPUs (AMD EPYC).", "RPBE single points for the adatom's vibrations in the DFT code, 2 runs (65 atoms): 191 to 574 s each on 16 vCPUs (AMD EPYC, Intel Xeon).", "r²SCAN+rVV10 single point of a clean slab, with the search for lower states, in the DFT code (64 atoms): 250 s on 16 vCPUs (AMD EPYC).", "r²SCAN+rVV10 states of a free atom in the DFT code (1 atoms): 128 s on 8 vCPUs (Intel Xeon).", "r²SCAN+rVV10 points that settle a minimum, and its search for lower states, in the DFT code, 2 runs (65 atoms): 527 to 906 s each on 16 vCPUs (AMD EPYC, Intel Xeon).", "r²SCAN+rVV10 points that settle a saddle, and its search for lower states, in the DFT code (65 atoms): 460 s on 16 vCPUs (AMD EPYC)."]}